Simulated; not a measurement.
{"formula": "KMn2Ti2O7", "space_group": "Imm2", "property": "relaxed structure and formation energy", "method": {"name": "r²SCAN+U (U = 1.7 eV on Mn and 1.4 eV on Ti)", "program": "dft", "known_error": "On oxides and halides with a U in our tests, it missed measured formation enthalpies by 0.03 eV per atom and volumes by 1% on average. Its competing phases and elements may have used any of our builds. Put on one zero, their energies agreed within 0.13 meV per atom in nine of ten, but about one magnetic run in fifty ended in another state."}, "notes": ["A learned potential took the relaxation's first steps, and DFT finished it. No distortion of lower symmetry was looked for, except any that an order of spins or orbitals brings, so the crystal may be unstable against one.", "The hull is built from a list of measured and predicted phases of these elements, in the same method. Most of those were relaxed by a learned potential and then loosely by DFT, which in a few left the potential's cell as it was.", "The energies of the metals with a U, and of O₂, F₂ and Cl₂, each have a shift that is fitted to measured formation enthalpies.", "The states at the Fermi level are averaged over about 0.1 eV.", "A label such as O1 counts that element's sites, in the structure's order.", "The formation energy is relative to bcc K, Mn's fitted energy, Ti's fitted energy and O₂'s fitted energy.", "Our list of phases has no other structure of this formula, so none was compared.", "r²SCAN+U can choose the wrong magnetic order, or give one to a crystal that really has none."], "caution": "Some of these results are doubtful; see the notes after them.", "values": {"formation_energy_eV_per_atom": -2.64, "energy_above_hull_meV_per_atom": 67, "band_gap_eV": 0.0, "states_at_fermi_level_per_eV_per_atom": 0.08, "unenhanced_sommerfeld_coefficient_mJ_per_K2_per_mol_of_atoms": 0.19, "density_g_per_cm3": 3.91, "volume_Å3_per_atom": 12.62, "magnetic_order": "antiferromagnetic", "kind_of_order_is_decided_in_this_method": false, "net_moment_μB_per_formula_unit": 0.0, "dimensions_of_bonding": 3, "is_polar": true, "nearest_neighbours_Å": {"Ti–O": 1.76, "Mn–O": 1.98, "K–O": 2.8}, "neighbours": {"K": "12 O (8 at 2.80 to 2.92 and 4 at 3.42 to 3.46 Å) [distorted KO₁₂ cuboctahedron]", "Mn": "6 O (5 at 1.98 to 2.23 and 1 at 2.61 Å) [MnO₆ octahedron, uneven bonds, angles 76 to 98°]", "Ti": "5 O at 1.76 to 2.04 Å [TiO₅ square pyramid]", "O1": "2 Ti at 1.86 Å (155° apart) and 4 K (2 at 2.80 and 2 at 3.42 Å)", "O2": "2 Ti at 2.00 Å, 1 Mn at 2.02 Å and 2 K at 2.92 and 3.46 Å", "O3": "4 Mn (2 at 1.98, 1 at 2.23 and 1 at 2.61 Å) and 1 Ti at 2.04 Å", "O4": "1 Ti at 1.76 Å, 1 Mn at 2.02 Å (Ti–O–Mn 105°) and 2 K at 2.85 Å"}, "shortest_distances_of_other_pairs_Å": {"Mn–Ti": 3.01, "Mn–Mn": 3.1, "K–Ti": 3.59, "Ti–Ti": 3.63, "K–K": 3.89}, "lowest_mixture_of_other_formulas": [{"formula": "K2Ti3O7", "space_group": "P2_1/m", "share_of_atoms": 0.5, "formation_energy_eV_per_atom": -3.028, "structure_is_by_analogy": true}, {"formula": "Mn3O4", "space_group": "I4_1/amd", "share_of_atoms": 0.292, "formation_energy_eV_per_atom": -2.061}, {"formula": "MnTiO3", "space_group": "R-3", "share_of_atoms": 0.208, "formation_energy_eV_per_atom": -2.84, "structure_is_from": "the Materials Project"}], "energy_above_that_mixture_meV_per_atom": 67}, "structure": {"cell": {"a": 3.891, "b": 16.129, "c": 4.825}, "sites": [["K", "2a", 0, 0, 0], ["Mn", "4d", 0, 0.2536, 0.4347], ["Ti", "4d", 0, 0.3876, 0.9999], ["O", "2b", 0, 0.5, 0.9175], ["O", "4d", 0, 0.1286, 0.4254], ["O", "4d", 0, 0.2652, 0.8943], ["O", "4d", 0, 0.3772, 0.3627]], "relaxed_in": "r²SCAN+U (U = 1.7 eV on Mn and 1.4 eV on Ti)", "before_relaxation": {"source": "a calculated one from the Alexandria database", "space_group": "Imm2", "cell": {"a": 3.919, "b": 15.994, "c": 5.17}, "sites": [["K", "2a", 0, 0, 0], ["Mn", "4d", 0, 0.2558, 0.4318], ["Ti", "4d", 0, 0.3876, 0.9913], ["O", "2b", 0, 0.5, 0.8944], ["O", "4d", 0, 0.1283, 0.4211], ["O", "4d", 0, 0.2665, 0.8678], ["O", "4d", 0, 0.379, 0.3328]]}}, "notes_on_the_results": {"notes": ["Through its 6 O, Mn shares edges with 4 Mn and 3 Ti, and corners with 4 Mn (Mn–O–Mn 159 to 171°) and 1 Ti. Through its 5 O, Ti shares edges with 3 Mn, and corners with 1 Mn and 3 Ti (Ti–O–Ti 154 to 155°). That count leaves out K.", "In its magnetic order, a distortion shifts atoms by up to 0.02 Å, which is averaged out in the structure that is given.", "Occupations of the d shells' natural orbitals, out of 1 for each spin, with U = 1.7 eV on Mn and 1.4 eV on Ti: Mn, majority 1.00, 0.99 × 2, 0.98, 0.75 and minority 0.17, 0.10, 0.06, 0.05 × 2; Ti, majority 0.29, 0.27, 0.21 × 2, 0.15 and minority 0.28, 0.27, 0.20 × 2, 0.15.", "The electrons with a U may settle in several states, and this is the lowest that a search found in this cell.", "Its Fermi level lies about 1.0 eV above a gap of about 0.7 eV, with 2 electrons between them for every 24 atoms, and about 0.6 eV below a gap of about 0.6 eV, with 2 holes between them for every 24 atoms.", "The crystal comes out as a metal with its U, which suits insulators: a U favours moments, and an order of charges or orbitals that would open a gap can be missed."]}, "run_times": {"relaxation_and_ground_state": ["The learned potential PET-OMat, first guess at the structure, which DFT may not use (12 atoms): 12 s on 4 vCPUs (AMD EPYC).", "r²SCAN+U single point, 6 runs (spin-polarised): from 15 s (24 atoms, 24 k-points, light settings) to 26 s (12 atoms, 120 k-points, light settings) on 4 vCPUs (Intel Xeon), summing to 2.1 min.", "r²SCAN+U single point, 12 runs (spin-polarised): from 9 s (24 atoms, 60 k-points, light settings) to 94 s (24 atoms, 400 k-points) on 16 vCPUs, summing to 6.4 min.", "r²SCAN+U search for the lowest filling of the orbitals, 2 runs (spin-polarised, light settings): 18 s (24 atoms, 10 k-points) and 49 s (12 atoms, 15 k-points) on 4 vCPUs (Intel Xeon).", "r²SCAN+U relaxation, 3 runs (spin-polarised): from 34 s (12 atoms, 240 k-points, 8 steps) to 2.4 min (12 atoms, 800 k-points, 8 steps) on 16 vCPUs (Intel Xeon), summing to 5.1 min.", "r²SCAN+U single point with band energies (24 atoms, 400 k-points, bands at 225 k-points, spin-polarised): 2.5 min on 16 vCPUs (Intel Xeon).", "Together these used 4.0 vCPU-hours."]}}